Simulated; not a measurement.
{"formula": "Sr4CoO6", "space_group": "R-3c", "property": "electronic permittivity and Born charges", "method": {"name": "HSE06 perturbation theory, with the ions held, on the structure from r²SCAN+U (U = 2.3 eV on Co), in its magnetic order and averaged over that order's domains", "program": "dft", "known_error": "In our tests of HSE06 on 15 magnetic insulators, beside four in which it gave no value or didn't finish, the electronic permittivity was typically 6% from the measured one, and no crystal's mean error was much over 10%, except in two compounds of Eu, whose values were 20 and 51% too high."}, "notes": ["The indices and the reflectance, at normal incidence, hold well below the gap and above the vibrations, and the polarisability is by Clausius and Mossotti's relation. A single permittivity is a mean over directions, and the single index and the reflectance follow from the mean electronic permittivity. The principal indices are listed lowest first, and the birefringence is their spread.", "Tensors have x along a and y in the plane of a and b, and a Born tensor is that of the atom at its site's listed position, with a row for each direction of the field. An element's sites are numbered in the structure's order.", "The structure's stability wasn't tested in HSE06.", "The remaining notes are on the crystal's structure and ground state.", "In our tests on oxides, the gap in r²SCAN with a U missed measured ones by 0.5 eV on average, and was about as often too wide as too narrow.", "r²SCAN+U can choose the wrong magnetic order, or give one to a crystal that really has none."], "caution": "Some of these results are doubtful; see the notes after them.", "values": {"electronic_permittivity": 4.41, "refractive_index": 2.1, "principal_refractive_indices": [2.085, 2.085, 2.13], "birefringence": 0.045, "reflectance_below_the_gap": 0.126, "electronic_polarisability_Å3_per_formula_unit": 19.9, "electronic_permittivity_tensor": [[4.35, 0, 0], [0, 4.35, 0], [0, 0, 4.54]], "born_charges_e": [{"site": "Sr1", "mean": 2.44, "tensor": [[1.57, 0, 0], [0, 1.57, 0], [0, 0, 4.17]]}, {"site": "Sr2", "mean": 2.6, "tensor": [[2.44, 0, 0], [0, 3.09, 0.66], [0, 0.53, 2.27]]}, {"site": "Co", "mean": 2.74, "tensor": [[2.69, 0.03, 0], [-0.03, 2.69, 0], [0, 0, 2.85]]}, {"site": "O", "mean": -2.16, "tensor": [[-1.77, 0.46, -0.34], [0.3, -2.41, 0.7], [-0.29, 0.64, -2.31]]}]}, "structure": {"cell": {"a": 9.593, "c": 11.82}, "sites": [["Sr", "6a", 0, 0, 0.25], ["Sr", "18e", 0.3703, 0, 0.25], ["Co", "6b", 0, 0, 0], ["O", "36f", 0.0244, 0.1777, 0.4048]], "relaxed_in": "r²SCAN+U (U = 2.3 eV on Co)", "starting_structure": "a guess, made by putting other elements into another crystal's structure, and relaxing or resizing it with learned potentials"}, "ground_state": {"method": "r²SCAN+U", "program": "dft", "energy_above_hull_meV_per_atom": 20, "magnetic_order": "ferromagnetic", "kind_of_order_is_decided_in_this_method": false}, "notes_on_the_results": {"notes": ["Where the gap without exact exchange is narrow or closed, as it is here, HSE06's electronic permittivity can be far off.", "The remaining notes are on the crystal's structure and ground state.", "The magnetic order is undecided, since the lowest states are too close to rank with confidence.", "The gap depends on the order: in r²SCAN+U and on the same k-points, another state, with opposed spins and no net moment, has a gap that is 0.12 eV wider."]}, "run_times": {"this_property": ["HSE06 single point (22 atoms, 16 k-points, spin-polarised): 5.8 min on 16 vCPUs (AMD EPYC).", "HSE06 DFPT permittivity and Born charges with their ground state (22 atoms, 16 k-points, further k-points of its own for the field's response, spin-polarised): 13 min on 32 vCPUs (Intel Xeon).", "Together these used 8.3 vCPU-hours."]}}